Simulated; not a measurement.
{"material": "amorphous SiO₂/largely crystalline HfO₂ with an oxide layer of Tb", "family": "dipole layers between amorphous silica and largely crystalline hafnia", "design": {"dopant": "Tb", "codopant": null, "share": 50}, "added_cations_1e14_per_cm2": {"Tb": 7.26}, "method": "Learned potentials made this structure. NEP89 quenched the two films, and PET-MAD relaxed them, and then, with every mass set to 25 u, melted the middle of the stack at 5000 K, held it at 3200 K for 4.5 ps, cooled it to 1400 K in 9 ps and then to 100 K, and relaxed it. r²SCAN in our DFT code at 500 eV (PAW, Γ point, dipole correction) then relaxed it for up to 12 steps, towards 0.12 eV/Å. Atoms tagged 0 stayed where the potentials put them, and those tagged 2 moved as one body. The undoped stacks' and crystalline oxides' values were calculated beforehand in our DFT code, with the same PAW files. A threshold shift is the vacuum step of a blank, which is the same stack with a layer of HfO₂, less this stack's. The learned potential is poor for open 4f shells, so it melted Y in place of Tb, and only the DFT relaxation tells the two apart. There Tb is trivalent, with its 4f electrons held in the core, so their levels are left out of the gap.", "check_against_measurements": "This method missed its check: for six elements, differences between mean shifts were 0.32 V off, where 0.25 was allowed and predicting no change gives 0.44. That supports a large change's direction, and not its size. The other quantities are unchecked. No measured shift was compared for Tb.", "limits": "There is no silicon channel, gate metal or fixed charge, and the layer was put at the interface by hand. The potentials have no explicit long-range electrostatics. PET-MAD's energies favour large dipoles more than r²SCAN's do, so it probably exaggerates differences between layers. The slab's free faces can set its gap. The melt's height is fixed by an assumed volume for each oxide, which the added thickness mostly repeats.", "note": "This is one small glass. Its step scatters from glass to glass by 0.6 to 1.2 V, depending on the layer, so only the mean of many is a prediction. A state's shares are as our DFT code divides it among the atoms, and another division would give other shares.", "caution": "Some of these results are doubtful; see the notes after them.", "zero_of_the_shifts": "The blank only adds HfO₂ to HfO₂, which should shift nothing, yet its vacuum step lies 0.26 ± 0.05 V from that of the stack with no layer, for an unknown cause. So the zero of these shifts is unsure by about that much, and those from the blank were mostly more negative than the measured ones.", "threshold_shift_of_all_cells_V": {"mean": -0.387, "standard_error": 0.08, "cells": 128, "mean_from_the_stack_with_no_layer": -0.123}, "r2SCAN": {"vacuum_step_hafnia_less_silica_eV": -1.688, "slab_gap_eV": 4.125, "highest_filled_state_shares": {"Si": 0.03, "O": 0.94, "Hf": 0.0, "Tb": 0.02}, "lowest_empty_state_shares": {"Si": 0.0, "O": 0.4, "Hf": 0.6, "Tb": 0.0}, "threshold_shift_V": 0.062, "largest_force_left_eV_per_angstrom": 0.085, "dopants": {"Tb": {"effective_coordination_number": 5.1, "oxygen_bond_angstrom": 2.288, "share_of_its_oxygens_on_Si": 0.56, "share_of_its_oxygens_on_Hf": 0.56}}, "Si_O_Si_bridges": 40, "oxygens_on_one_Si": 16, "O_O_bonds": 0}, "structure_from_the_learned_potentials": {"cell_angstrom": [10.5, 10.5, 29.0], "elements": "Si Si O O Si O O Si O Si Si Si O O O O Si Si O O O O Si O O O O O Si O Si O O O O O Si O Si O Si O O O O O O O O O Si O Si Si Si Si O Si O O O O O Si Si O O O O O O Si O O O O O O Hf O O O O O Hf O O Hf O Hf O O Hf O O O Hf Hf O Hf Hf O O Hf O O O O Hf Hf O Hf Hf Hf O O O O Hf O O O O O O O Hf O Hf Hf O O Hf O O O O Hf Hf Hf O Hf O O Tb Tb O O O Tb Tb O O O O O O O Tb Tb O Tb O Tb", "tags": "10011110111001011101001010100101101010011100011111101000111000010011101011221221211222222111112112122221121222212121111222111111212221212121112211111111111111111111", "positions_angstrom": [[4.143, 5.328, 14.677], [10.06, 7.42, 6.255], [2.42, 7.739, 7.394], [3.713, 7.866, 9.628], [8.601, 7.01, 14.885], [0.869, 3.359, 9.55], [3.867, 6.446, 11.823], [6.4, 3.985, 6.802], [4.929, 0.335, 10.733], [1.788, 10.288, 12.113], [7.94, 3.853, 14.42], [7.18, 6.887, 5.949], [9.618, 8.591, 7.307], [3.332, 10.025, 12.557], [2.889, 2.609, 8.318], [0.702, 9.096, 9.403], [10.361, 3.936, 10.665], [7.79, 2.906, 11.438], [6.654, 5.325, 5.859], [9.432, 4.898, 9.729], [2.307, 5.9, 5.598], [6.117, 7.909, 5.218], [7.856, 4.973, 9.42], [0.992, 3.598, 6.792], [4.878, 2.848, 9.912], [8.722, 7.001, 5.389], [9.505, 7.628, 10.78], [6.251, 1.048, 8.365], [8.091, 9.01, 7.672], [5.384, 5.158, 13.571], [3.432, 8.661, 8.244], [1.766, 0.543, 10.658], [1.061, 8.801, 11.97], [0.709, 1.144, 8.239], [7.463, 3.23, 13.0], [4.889, 4.062, 7.371], [7.94, 7.854, 10.301], [2.571, 5.163, 8.072], [4.986, 8.916, 5.843], [3.802, 4.993, 9.918], [1.463, 0.007, 9.14], [4.665, 1.905, 12.98], [0.806, 8.001, 5.351], [0.138, 6.085, 7.016], [6.625, 2.439, 6.22], [6.905, 8.001, 11.474], [7.128, 4.217, 10.699], [7.771, 4.268, 20.213], [9.352, 2.73, 11.156], [7.445, 6.493, 9.553], [3.179, 6.512, 10.372], [2.778, 10.134, 8.236], [0.556, 8.012, 10.616], [1.266, 2.675, 8.126], [3.678, 4.028, 8.438], [6.469, 0.862, 6.741], [1.544, 6.723, 10.391], [4.717, 0.38, 12.367], [7.043, 1.629, 10.844], [7.447, 4.266, 8.001], [7.717, 10.283, 6.684], [4.834, 8.659, 7.45], [3.55, 8.438, 5.157], [5.725, 1.472, 9.865], [1.484, 5.181, 6.846], [7.299, 7.582, 7.434], [0.47, 4.532, 12.022], [7.946, 9.153, 9.278], [8.605, 0.06, 14.797], [5.354, 0.035, 5.816], [5.796, 9.897, 13.144], [2.321, 7.546, 5.779], [0.334, 2.403, 18.876], [10.204, 7.058, 14.485], [3.679, 4.378, 23.792], [6.124, 7.873, 23.84], [5.522, 9.436, 18.632], [6.444, 6.121, 22.028], [7.561, 0.873, 22.308], [5.015, 6.781, 18.257], [3.723, 6.118, 21.832], [2.167, 6.077, 18.229], [2.982, 7.967, 20.173], [8.978, 9.62, 21.831], [7.562, 4.372, 22.314], [8.932, 7.873, 23.789], [3.678, 0.874, 23.783], [2.312, 7.87, 22.31], [6.119, 0.868, 23.833], [1.384, 0.822, 18.103], [4.612, 10.472, 15.424], [10.117, 4.694, 19.223], [9.152, 9.37, 19.716], [7.639, 7.846, 20.162], [8.926, 0.875, 23.784], [6.823, 0.805, 16.37], [3.62, 6.108, 19.595], [10.226, 6.121, 23.417], [9.981, 7.581, 19.062], [2.313, 4.372, 22.314], [4.977, 9.619, 23.411], [6.443, 2.623, 22.026], [1.198, 9.622, 22.03], [1.335, 4.175, 18.235], [2.667, 2.594, 17.913], [6.123, 4.368, 23.843], [9.398, 3.152, 14.79], [8.971, 2.626, 21.832], [4.975, 6.119, 23.419], [2.309, 0.873, 22.312], [3.722, 2.629, 21.833], [8.765, 6.068, 19.732], [7.564, 7.87, 22.313], [3.938, 2.622, 19.606], [1.194, 6.12, 22.023], [8.004, 0.893, 20.138], [4.015, 6.939, 14.877], [0.114, 0.838, 16.46], [9.076, 2.774, 19.707], [8.93, 4.378, 23.789], [3.726, 9.618, 21.827], [1.192, 2.621, 22.022], [5.154, 0.998, 20.003], [0.284, 10.219, 19.242], [0.664, 4.888, 16.447], [5.343, 2.363, 17.896], [3.852, 9.808, 19.74], [1.507, 8.617, 16.048], [10.225, 9.62, 23.419], [6.805, 7.903, 17.942], [0.874, 7.869, 23.839], [0.868, 0.873, 23.841], [4.974, 2.621, 23.418], [2.575, 0.943, 20.126], [0.873, 4.369, 23.84], [7.562, 5.993, 18.148], [3.682, 7.872, 23.782], [6.67, 9.779, 14.962], [10.224, 2.622, 23.416], [6.602, 0.772, 18.537], [4.887, 4.42, 19.521], [8.787, 1.638, 16.078], [6.448, 9.62, 22.02], [8.972, 6.123, 21.831], [4.981, 2.1, 15.669], [5.525, 7.432, 12.894], [8.175, 2.293, 17.975], [2.948, 10.029, 17.954], [7.995, 9.662, 18.125], [0.137, 9.615, 14.687], [3.749, 8.692, 16.315], [1.017, 0.462, 13.334], [7.545, 7.974, 14.13], [8.202, 5.445, 14.51], [6.028, 8.351, 16.19], [4.529, 4.45, 16.011], [8.675, 7.493, 16.441], [6.998, 3.266, 15.594], [0.404, 7.069, 17.048], [0.645, 4.844, 14.149], [2.447, 4.28, 20.113], [4.446, 4.006, 11.898], [2.848, 4.596, 13.959], [6.002, 4.557, 17.682]]}, "structure_after_r2SCAN": {"cell_angstrom": [10.5, 10.5, 29.0], "elements": "Si Si O O Si O O Si O Si Si Si O O O O Si Si O O O O Si O O O O O Si O Si O O O O O Si O Si O Si O O O O O O O O O Si O Si Si Si Si O Si O O O O O Si Si O O O O O O Si O O O O O O Hf O O O O O Hf O O Hf O Hf O O Hf O O O Hf Hf O Hf Hf O O Hf O O O O Hf Hf O Hf Hf Hf O O O O Hf O O O O O O O Hf O Hf Hf O O Hf O O O O Hf Hf Hf O Hf O O Tb Tb O O O Tb Tb O O O O O O O Tb Tb O Tb O Tb", "tags": "10011110111001011101001010100101101010011100011111101000111000010011101011221221211222222111112112122221121222212121111222111111212221212121112211111111111111111111", "positions_angstrom": [[4.192, 5.257, 14.608], [10.06, 7.42, 6.255], [2.42, 7.739, 7.394], [3.699, 7.879, 9.631], [8.772, 7.042, 14.653], [0.886, 3.336, 9.542], [3.859, 6.486, 11.841], [6.4, 3.985, 6.802], [4.883, 0.386, 10.641], [1.885, 10.36, 12.089], [7.984, 3.935, 14.302], [7.18, 6.887, 5.949], [9.618, 8.591, 7.307], [3.415, 9.955, 12.476], [2.889, 2.609, 8.318], [0.684, 9.149, 9.454], [10.362, 3.919, 10.615], [7.78, 2.926, 11.388], [6.654, 5.325, 5.859], [9.463, 4.886, 9.672], [2.307, 5.9, 5.598], [6.117, 7.909, 5.218], [7.888, 4.987, 9.388], [0.992, 3.598, 6.792], [4.869, 2.912, 9.834], [8.722, 7.001, 5.389], [9.475, 7.702, 10.861], [6.251, 1.048, 8.365], [8.091, 9.01, 7.672], [5.455, 5.194, 13.52], [3.432, 8.661, 8.244], [1.843, 0.592, 10.634], [1.011, 8.93, 12.032], [0.709, 1.144, 8.239], [7.445, 3.235, 12.943], [4.889, 4.062, 7.371], [7.93, 7.869, 10.289], [2.571, 5.163, 8.072], [4.986, 8.916, 5.843], [3.754, 5.026, 9.936], [1.478, 0.028, 9.141], [4.697, 1.878, 12.93], [0.806, 8.001, 5.351], [0.138, 6.085, 7.016], [6.625, 2.439, 6.22], [6.788, 7.942, 11.365], [7.147, 4.255, 10.666], [7.894, 4.252, 19.92], [9.342, 2.735, 11.12], [7.538, 6.513, 9.497], [3.153, 6.549, 10.4], [2.778, 10.134, 8.236], [0.525, 8.089, 10.679], [1.266, 2.675, 8.126], [3.678, 4.028, 8.438], [6.469, 0.862, 6.741], [1.526, 6.81, 10.478], [4.765, 0.374, 12.275], [7.003, 1.666, 10.808], [7.447, 4.266, 8.001], [7.717, 10.283, 6.684], [4.834, 8.659, 7.45], [3.55, 8.438, 5.157], [5.697, 1.526, 9.815], [1.484, 5.181, 6.846], [7.299, 7.582, 7.434], [0.532, 4.533, 11.915], [7.951, 9.172, 9.274], [8.726, 0.173, 14.509], [5.354, 0.035, 5.816], [5.931, 9.938, 12.95], [2.321, 7.546, 5.779], [0.476, 2.375, 18.649], [10.382, 6.936, 14.316], [3.836, 4.344, 23.511], [6.282, 7.838, 23.558], [5.602, 9.393, 18.23], [6.602, 6.086, 21.746], [7.718, 0.838, 22.026], [5.214, 6.722, 17.996], [3.881, 6.083, 21.55], [2.346, 6.047, 17.967], [3.156, 7.927, 19.888], [9.135, 9.586, 21.55], [7.719, 4.337, 22.032], [9.089, 7.838, 23.507], [3.835, 0.839, 23.502], [2.47, 7.835, 22.028], [6.277, 0.834, 23.551], [1.487, 0.798, 17.833], [4.758, 10.402, 15.231], [10.268, 4.661, 19.006], [9.273, 9.347, 19.438], [7.775, 7.812, 19.879], [9.083, 0.84, 23.503], [6.943, 0.813, 16.114], [3.799, 6.07, 19.316], [10.383, 6.086, 23.135], [10.126, 7.564, 18.81], [2.47, 4.337, 22.032], [5.135, 9.584, 23.13], [6.6, 2.588, 21.744], [1.355, 9.587, 21.748], [1.489, 4.137, 18.026], [2.795, 2.54, 17.643], [6.281, 4.333, 23.562], [9.466, 3.258, 14.608], [9.129, 2.591, 21.55], [5.132, 6.085, 23.138], [2.467, 0.838, 22.031], [3.88, 2.594, 21.552], [8.91, 6.048, 19.448], [7.722, 7.836, 22.032], [4.084, 2.565, 19.341], [1.351, 6.086, 21.741], [8.14, 0.85, 19.868], [3.908, 6.832, 14.824], [0.18, 0.85, 16.241], [9.212, 2.754, 19.443], [9.087, 4.344, 23.508], [3.883, 9.584, 21.546], [1.35, 2.587, 21.741], [5.308, 0.916, 19.759], [0.402, 10.2, 18.991], [0.797, 4.833, 16.272], [5.458, 2.295, 17.685], [3.995, 9.777, 19.462], [1.602, 8.675, 15.86], [10.382, 9.585, 23.137], [6.965, 7.86, 17.589], [1.032, 7.834, 23.558], [1.026, 0.838, 23.56], [5.132, 2.586, 23.137], [2.72, 0.911, 19.87], [1.03, 4.334, 23.558], [7.777, 5.979, 17.819], [3.839, 7.837, 23.5], [6.849, 9.797, 14.714], [10.381, 2.587, 23.135], [6.728, 0.725, 18.274], [5.033, 4.36, 19.302], [8.892, 1.676, 15.831], [6.606, 9.585, 21.738], [9.129, 6.088, 21.55], [5.04, 2.065, 15.442], [5.52, 7.435, 12.912], [8.278, 2.286, 17.742], [3.051, 10.027, 17.724], [8.11, 9.632, 17.842], [0.215, 9.604, 14.449], [3.891, 8.659, 16.169], [1.219, 0.614, 13.317], [7.875, 8.109, 13.842], [8.175, 5.533, 14.35], [6.181, 8.222, 15.798], [4.587, 4.384, 15.92], [8.837, 7.578, 16.193], [7.086, 3.323, 15.492], [0.576, 7.049, 16.817], [0.784, 4.789, 14.02], [2.602, 4.247, 19.851], [4.452, 4.034, 11.873], [3.0, 4.435, 13.801], [6.214, 4.479, 17.486]]}, "notes_on_the_results": {"known_limit": "Where our DFT code holds a lanthanide's 4f shell in the core, it uses pslibrary's PAW files with an added f projector. That projector was set by agreement with VASP, so a repeat in VASP isn't wholly independent. "}, "run_times": ["melt and quench of 2 cells with the learned potential PET-MAD, 64 runs (164 atoms): 2,140 to 5,360 s each on 4 vCPUs (AMD EPYC, Intel Xeon).", "r²SCAN relaxation in our DFT code, 128 runs (164 atoms): 125 to 1,209 s each on 16 vCPUs (AMD EPYC, Intel Xeon).", "HSE06 single point in our DFT code, 4 runs (164 atoms): 485 to 1,834 s each on 16 vCPUs (AMD EPYC, Intel Xeon)."]}